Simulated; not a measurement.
{"subject": "Diffusion of one Cu adatom on monolayer WSe₂ under 3% of biaxial tension", "series": ["Adatoms on monolayer WSe₂ under 3% of biaxial tension, in which the adatom changes", "Cu adatoms on monolayer WSe₂, under strain, in which the biaxial strain changes"], "substrate": "The cell has W₁₆Se₃₂ and one adatom, in 13.59 × 13.59 Å at 60°, and is 18.8 Å high. The sheet is free-standing, with no atom held, and its unstrained r²SCAN+rVV10 lattice constant is 3.299 Å. The clean slab was relaxed in each semilocal method, also from one random shake, which found nothing lower by over 0.02 eV.", "method": {"r²SCAN+rVV10": "Plane-wave PAW in the DFT code, with a cutoff of 450 eV (the middle of a smooth one), 2 × 2 k-points centred on Γ, Gaussian smearing of 0.01 eV extrapolated to zero, and a dipole correction. Spin is collinear, with a free moment. Each site and saddle is converged to 0.03 eV/Å on DFT's own forces, and each saddle's DFT curvature along its path is negative or nearly zero, unless a doubt says otherwise. Forces had an SCF tolerance of 1e-6 eV an atom, which is looser than the default. Each energy had the default, and the program's search for lower electronic states.", "rev-vdW-DF2": "Converged in the same way at its own lattice constant (+0.2%), with a cutoff of 420 eV. Its points began at r²SCAN+rVV10's, and it had no search of its own for other sites or paths.", "PBEsol": "Converged in the same way at its own lattice constant (-0.9%), with a cutoff of 420 eV. Its points began at r²SCAN+rVV10's, and it had no search of its own for other sites or paths.", "HSE06+D3(BJ)": "Single points on r²SCAN+rVV10's structures, at 420 eV, with the search for lower electronic states. D3 has its published weights, under which its coefficients can jump along a path, so the barriers are HSE06's without it. Only each route's highest saddle was repeated.", "search": "The learned potential PET-MAD-S v1.6.0 and then PET-OMat-S v1.0.0, corrected to this case's 17 r²SCAN+rVV10 points, proposed the structures. From 7 unlike places it found 2 sites and traced 2 paths between sites. Exchange with the surface's atoms isn't covered. Every energy here is DFT's, but which sites a saddle joins, and the stability of each point in other directions, rest on that corrected potential.", "left_out": "The energies have no zero-point or thermal part, and no spin–orbit coupling. The cell is neutral, and the surface has no defects but those named."}, "known_errors": ["Against 87 measured barriers on flat faces, mostly of metals, r²SCAN+rVV10's median error is 26% (0.08 eV), more often too high than too low, which misses our mark of 20%. Between cases that share an adatom or a substrate and differ by over 0.1 eV, it has the right order in 169 of 186 pairs, with a mean error of 47% of the mean difference. The measurements have errors too, and those of different laboratories sometimes differ severalfold. Only 9 of them aren't on metals (Ge(001), Si(001), TiO2(110), graphene), and there the median error is 31% (0.09 eV), or 26% in PBEsol.", "Against 26 measured adsorption energies of metal atoms, nearly all on metals, r²SCAN+rVV10's median error is 26% (0.53 eV; always guessing the measured median gives 15%), and it binds too strongly in 21. That misses our mark of 10%.", "A harder search from other starts, begun on another potential, was made for 10 random cases of this sort. It changed 1 of 8 barriers by over 0.03 eV (+0.03 eV), and 1 more had a value in only one of the searches. Rearranged structures are only met by chance, and it met one over 0.1 eV below the usual search's lowest in none of those cases. In one its lowest site was 0.4 eV (15%) higher.", "In 5 random cases on sheets, a wider cell changed barriers by a mean of 0.01 eV (2% of their mean size) and at most 0.02 eV, and adsorption energies by a mean of 0.03 eV (1% of their mean size) and at most 0.08 eV. In 1 case the larger cell gave no barrier."], "meanings": "An adsorption energy is from the clean slab and the free atom, and is negative where the atom binds. A barrier for hopping is the highest saddle on the lowest route that was found from the adatom's lowest site to a copy of it, less that site's energy. A structure counts as rearranged, and not as a site, if an atom of the slab has left its place, or if the adatom lies over 2 Å below where it would touch the slab from above (by covalent radii).", "energies_eV": {"barrier for hopping, in the easiest direction": {"r²SCAN+rVV10": 0.298, "rev-vdW-DF2": 0.18, "PBEsol": 0.311, "HSE06": 0.188}, "adsorption energy": {"r²SCAN+rVV10": -1.427, "rev-vdW-DF2": -1.089, "PBEsol": -1.473, "HSE06+D3(BJ)": -1.183}}, "agreement_between_methods": ["The barrier for hopping spans 0.131 eV among these 4 methods, or 54% of their mean size.", "The adsorption energy spans 0.384 eV among these 4 methods, or 30% of their mean size.", "They agree on the sign of each energy that more than one of them gives."], "rates_per_second": {"about": "At 25, 100, 250 and 400 °C, for crossing one copy of that saddle from the site that its barrier counts from, by transition-state theory with no tunnelling or recrossing. Every method takes r²SCAN+rVV10's prefactors, which treat the adatom alone, on a held slab, as a quantum harmonic oscillator. The prefactors haven't been checked against measurements, and an error of 0.1 eV in a barrier changes a rate 49-fold at 25 °C and 5.6-fold at 400 °C.", "hopping, in the easiest direction": {"prefactor": "5.2e12, 5.2e12, 5.2e12, 5.1e12 (from vibrations of 3.9, 4.0 and 4.1 THz at the site, and 3.4 and 3.7 THz across the saddle)", "r²SCAN+rVV10": "4.8e7, 4.9e8, 6.9e9, 3.0e10", "rev-vdW-DF2": "4.8e9, 1.9e10, 9.5e10, 2.3e11", "PBEsol": "2.9e7, 3.3e8, 5.2e9, 2.4e10", "HSE06": "3.5e9, 1.5e10, 8.0e10, 2.0e11", "fastest_over_slowest": "1.6e2, 59, 18, 9.6"}}, "routes_in_r²SCAN+rVV10": {"barrier for hopping, in the easiest direction": "Routes of this height span the whole plane. On the corrected potential one of them has 2 moves, of 2.0 and 2.0 Å, and advances by (-3.4, 0.0) Å."}, "sites_and_saddles_in_r²SCAN+rVV10": {"lowest site": {"place": "the site above W", "nearest_neighbours_A": "3 Se at 2.36, 1 W at 2.83", "height_over_the_clean_slab's_outermost_atom_A": 1.24, "most_displaced_atom_of_the_slab": "Se, by 0.09 Å", "adatom's_Bader_charge_e": 0.26, "adatom's_Hirshfeld_moment_muB": 0.35, "cell's_moment_muB": 1.0, "highest_filled_and_lowest_empty_level_at_the_sampled_k_points_from_the_vacuum_eV": {"r²SCAN+rVV10": [-4.12, -3.93], "HSE06+D3(BJ)": [-3.93, -3.56]}, "atoms_around_the_adatom_A": "Cu 0.00 0.00 0.00; Se 0.00 -2.03 -1.19; Se 1.76 1.02 -1.19; Se -1.76 1.02 -1.19; W 0.00 0.00 -2.83; Se 3.41 -1.97 -1.23; Se -3.42 -1.97 -1.23; Se 0.00 3.95 -1.23"}, "saddle of the hop": {"energy_over_the_lowest_site_eV": 0.298, "place": "0.9 Å from a hexagon's centre", "nearest_neighbours_A": "2 Se at 2.38", "height_over_the_clean_slab's_outermost_atom_A": 1.66, "most_displaced_atom_of_the_slab": "Se, by 0.04 Å", "adatom's_Bader_charge_e": 0.21, "adatom's_Hirshfeld_moment_muB": 0.43, "cell's_moment_muB": 1.0, "highest_filled_and_lowest_empty_level_at_the_sampled_k_points_from_the_vacuum_eV": {"r²SCAN+rVV10": [-4.31, -3.9], "HSE06+D3(BJ)": [-4.12, -3.63]}, "adatom's_rough_share_of_the_motion_along_the_path": 0.96, "atoms_around_the_adatom_A": "Cu 0.00 0.00 0.00; Se 1.72 -0.10 -1.64; Se -1.73 -0.10 -1.64; Se 0.00 2.82 -1.64; W 0.00 -1.09 -3.27; Se 0.00 -3.06 -1.64; W 1.70 1.85 -3.28; W -1.70 1.85 -3.28"}, "other site 1": {"energy_over_the_lowest_site_eV": 0.195, "place": "a hexagon's centre", "nearest_neighbours_A": "3 Se at 2.45", "height_over_the_clean_slab's_outermost_atom_A": 1.49, "most_displaced_atom_of_the_slab": "Se, by 0.04 Å", "adatom's_Bader_charge_e": 0.26, "adatom's_Hirshfeld_moment_muB": 0.34, "cell's_moment_muB": 1.0, "highest_filled_and_lowest_empty_level_at_the_sampled_k_points_from_the_vacuum_eV": {"r²SCAN+rVV10": [-4.23, -3.85]}, "atoms_around_the_adatom_A": "Cu 0.00 0.00 0.00; Se 0.00 1.97 -1.45; Se -1.71 -0.99 -1.45; Se 1.71 -0.99 -1.45; W -1.70 0.98 -3.10; W 1.70 0.98 -3.10; W 0.00 -1.96 -3.10"}}, "clean_surface": {"band_edges_on_a_Γ_centred_3x3_mesh_from_the_vacuum_eV": {"r²SCAN+rVV10": [-5.46, -4.14], "HSE06+D3(BJ)": [-5.61, -3.97]}, "the_same_at_the_k_points_of_the_adatom's_runs,_which_can_miss_the_edges": {"r²SCAN+rVV10": [-5.46, -3.9], "HSE06+D3(BJ)": [-5.64, -3.7]}}, "free_atom": {"moment_muB": {"r²SCAN+rVV10": 1.0, "rev-vdW-DF2": 1.0, "PBEsol": 1.0, "HSE06+D3(BJ)": 1.0}}, "run_times": ["r²SCAN+rVV10 scan of a sheet's lattice constant in the DFT code (3 atoms): 15 s on 8 vCPUs (AMD EPYC).", "r²SCAN+rVV10 relaxation of a clean slab (48 atoms): 186 s on 16 vCPUs (AMD EPYC).", "search for sites and paths on the learned potential PET-MAD-S v1.6.0 (49 atoms): 65 s on 8 vCPUs (AMD EPYC).", "r²SCAN+rVV10 single points that steer the search in the DFT code, 4 runs (49 atoms): 96 to 283 s each on 16 vCPUs (AMD EPYC, Intel Xeon, Intel Xeon 6975P-C).", "search for sites and paths on the learned potential PET-OMat-S v1.0.0, corrected to the DFT points so far, 2 runs (49 atoms): 115 to 147 s each on 8 vCPUs (AMD EPYC).", "r²SCAN+rVV10 points that settle a minimum, and its search for lower states, in the DFT code, 2 runs (49 atoms): 322 to 560 s each on 16 vCPUs (Intel Xeon).", "r²SCAN+rVV10 points that settle a saddle, and its search for lower states, in the DFT code (49 atoms): 1,600 s on 16 vCPUs (Intel Xeon).", "r²SCAN+rVV10 single point of a clean slab, with the search for lower states, in the DFT code (48 atoms): 352 s on 16 vCPUs (Intel Xeon).", "r²SCAN+rVV10 states of a free atom in the DFT code (1 atoms): 31 s on 8 vCPUs (AMD EPYC).", "r²SCAN+rVV10 single point of a clean slab, for its band edges, in the DFT code (48 atoms): 9 s on one H200.", "r²SCAN+rVV10 single points for the adatom's vibrations in the DFT code, 2 runs (49 atoms): 300 to 322 s each on 16 vCPUs (AMD EPYC, Intel Xeon).", "rev-vdW-DF2 scan of a sheet's lattice constant in the DFT code (3 atoms): 22 s on 8 vCPUs (AMD EPYC).", "rev-vdW-DF2 relaxation of a clean slab, 2 runs (48 atoms): 13 to 69 s each on 16 vCPUs (AMD EPYC).", "rev-vdW-DF2 single point of a clean slab, with the search for lower states, in the DFT code (48 atoms): 51 s on 16 vCPUs (AMD EPYC).", "rev-vdW-DF2 states of a free atom in the DFT code (1 atoms): 23 s on 8 vCPUs (AMD EPYC).", "rev-vdW-DF2 points that settle a minimum, and its search for lower states, in the DFT code, 2 runs (49 atoms): 264 to 307 s each on 16 vCPUs (AMD EPYC, Intel Xeon).", "rev-vdW-DF2 points that settle a saddle, and its search for lower states, in the DFT code (49 atoms): 612 s on 16 vCPUs (Intel Xeon).", "PBEsol scan of a sheet's lattice constant in the DFT code (3 atoms): 18 s on 8 vCPUs (AMD EPYC).", "PBEsol relaxation of a clean slab, 2 runs (48 atoms): 8 to 54 s each on 16 vCPUs (AMD EPYC).", "PBEsol single point of a clean slab, with the search for lower states, in the DFT code (48 atoms): 47 s on 16 vCPUs (AMD EPYC).", "PBEsol states of a free atom in the DFT code (1 atoms): 11 s on 8 vCPUs (AMD EPYC).", "PBEsol points that settle a minimum, and its search for lower states, in the DFT code, 2 runs (49 atoms): 166 to 468 s each on 16 vCPUs (AMD EPYC, Intel Xeon).", "PBEsol points that settle a saddle, and its search for lower states, in the DFT code (49 atoms): 237 s on 16 vCPUs (AMD EPYC).", "HSE06+D3(BJ) single point of a clean slab, with the search for lower states, in the DFT code (48 atoms): 40 s on one H200.", "HSE06+D3(BJ) states of a free atom in the DFT code (1 atoms): 22 s on 8 vCPUs (AMD EPYC).", "HSE06+D3(BJ) single point of a clean slab, for its band edges, in the DFT code (48 atoms): 11 s on one H200.", "HSE06+D3(BJ) single points, with the search for lower states, in the DFT code (49 atoms): 92 s on one H100."]}